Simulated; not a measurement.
{"material": "amorphous SiO₂/largely crystalline HfO₂ with an oxide layer of 75% Tm and 25% Po", "family": "dipole layers between amorphous silica and largely crystalline hafnia", "design": {"dopant": "Po", "codopant": "Tm", "share": 75}, "added_cations_1e14_per_cm2": {"Po": 1.81, "Tm": 5.44}, "method": "Learned potentials made this structure. NEP89 quenched the two films, and PET-MAD relaxed them, and then, with every mass set to 25 u, melted the middle of the stack at 5000 K, held it at 3200 K for 4.5 ps, cooled it to 1400 K in 9 ps and then to 100 K, and relaxed it. r²SCAN in our DFT code at 500 eV (PAW, Γ point, dipole correction) then relaxed it for up to 12 steps, towards 0.12 eV/Å. Atoms tagged 0 stayed where the potentials put them, and those tagged 2 moved as one body. The undoped stacks' and crystalline oxides' values were calculated beforehand in our DFT code, with the same PAW files. A threshold shift is the vacuum step of a blank, which is the same stack with a layer of HfO₂, less this stack's. The learned potential is poor for open 4f shells, so it melted Lu in place of Tm, and only the DFT relaxation tells the two apart. There Tm is trivalent, with its 4f electrons held in the core, so their levels are left out of the gap.", "check_against_measurements": "This method missed its check: for six elements, differences between mean shifts were 0.32 V off, where 0.25 was allowed and predicting no change gives 0.44. That supports a large change's direction, and not its size. The other quantities are unchecked. No measured shift was compared for Po. No measured shift was compared for Tm.", "limits": "There is no silicon channel, gate metal or fixed charge, and the layer was put at the interface by hand. The potentials have no explicit long-range electrostatics. PET-MAD's energies favour large dipoles more than r²SCAN's do, so it probably exaggerates differences between layers. The slab's free faces can set its gap. The melt's height is fixed by an assumed volume for each oxide, which the added thickness mostly repeats.", "note": "This is one small glass. Its step scatters from glass to glass by 0.6 to 1.2 V, depending on the layer, so only the mean of many is a prediction. A state's shares are as our DFT code divides it among the atoms, and another division would give other shares.", "caution": "Some of these results are doubtful; see the notes after them.", "zero_of_the_shifts": "The blank only adds HfO₂ to HfO₂, which should shift nothing, yet its vacuum step lies 0.26 ± 0.05 V from that of the stack with no layer, for an unknown cause. So the zero of these shifts is unsure by about that much, and those from the blank were mostly more negative than the measured ones.", "threshold_shift_of_all_cells_V": {"mean": -0.529, "standard_error": 0.073, "cells": 125, "mean_from_the_stack_with_no_layer": -0.262}, "r2SCAN": {"vacuum_step_hafnia_less_silica_eV": -1.719, "slab_gap_eV": 2.624, "highest_filled_state_shares": {"O": 0.96, "Si": 0.03, "Hf": 0.0, "Tm": 0.01, "Po": 0.0}, "lowest_empty_state_shares": {"O": 0.45, "Si": 0.01, "Hf": 0.02, "Tm": 0.01, "Po": 0.51}, "threshold_shift_V": 0.218, "largest_force_left_eV_per_angstrom": 0.732, "dopants": {"Po": {"effective_coordination_number": 3.66, "oxygen_bond_angstrom": 2.081, "share_of_its_oxygens_on_Si": 0.43, "share_of_its_oxygens_on_Hf": 0.43}, "Tm": {"effective_coordination_number": 5.46, "oxygen_bond_angstrom": 2.257, "share_of_its_oxygens_on_Si": 0.48, "share_of_its_oxygens_on_Hf": 0.68}}, "Si_O_Si_bridges": 39, "oxygens_on_one_Si": 18, "O_O_bonds": 0}, "structure_from_the_learned_potentials": {"cell_angstrom": [10.5, 10.5, 29.0], "elements": "O Si O O O O Si O O O Si O O O Si O O Si O Si O Si O O O Si O Si Si O Si Si O O O O Si O O O O O Si O O O O O Si Si Si Si O O O O O O O O Si O O Si Si Si O O Si O Si O O Hf O Hf Hf Hf Hf O Hf O Hf Hf O O Hf O Hf O Hf O Hf O O Hf O O O Hf O Hf O O O O O O O O O O Hf O O O O O O O O O O O Hf Hf Hf O Hf O O Hf O O O O Hf O Hf O Hf O O O Tm O O O O Tm O Tm O Po O O Tm O O O Tm Tm O O Po", "tags": "010100001001101001000101011101000010001111011110110101011011111010010011112211221221121212112222111112212221122121222111122212211112121112222121111111111111111111111", "positions_angstrom": [[2.121, 7.28, 5.107], [5.952, 8.566, 9.796], [10.264, 1.556, 7.842], [8.779, 0.72, 11.761], [2.691, 8.242, 7.597], [8.355, 8.876, 6.662], [4.831, 10.38, 5.991], [0.05, 10.174, 5.882], [4.348, 0.716, 16.707], [6.27, 8.581, 8.23], [0.687, 0.964, 6.619], [1.987, 9.917, 11.306], [1.112, 2.255, 9.876], [10.127, 7.461, 5.478], [10.364, 7.588, 10.732], [0.096, 8.623, 7.894], [5.405, 4.219, 6.257], [6.064, 5.535, 9.92], [1.073, 3.748, 7.447], [0.381, 2.865, 8.602], [3.674, 9.359, 5.413], [9.011, 4.794, 10.249], [3.021, 3.514, 5.584], [6.33, 7.076, 10.321], [0.8, 4.905, 5.123], [2.092, 6.371, 17.507], [0.793, 2.877, 12.652], [4.358, 1.159, 13.05], [0.868, 6.426, 5.691], [7.452, 4.74, 9.843], [1.425, 3.586, 5.872], [3.498, 0.993, 8.214], [4.831, 1.484, 5.517], [4.603, 10.494, 7.583], [6.965, 9.675, 10.429], [6.742, 6.724, 6.5], [9.913, 8.779, 6.432], [4.023, 2.496, 7.816], [3.526, 0.794, 9.78], [4.056, 4.728, 13.4], [8.253, 6.335, 13.545], [0.158, 5.294, 13.791], [6.857, 8.356, 6.744], [5.204, 4.781, 11.07], [2.994, 1.113, 13.894], [9.732, 3.901, 9.142], [6.521, 3.625, 13.266], [1.055, 6.288, 7.31], [5.149, 3.917, 12.449], [10.148, 3.879, 13.074], [1.317, 7.613, 8.2], [9.859, 6.737, 13.659], [0.813, 2.128, 5.469], [9.439, 6.364, 10.215], [2.126, 0.716, 7.361], [4.444, 10.385, 12.085], [4.448, 2.494, 12.143], [6.137, 9.443, 5.748], [9.644, 9.048, 10.527], [1.237, 7.451, 9.822], [3.498, 10.032, 10.81], [9.231, 4.225, 11.754], [1.398, 2.5, 15.567], [5.452, 5.758, 6.87], [8.338, 9.704, 11.301], [3.242, 7.932, 6.079], [4.287, 6.706, 6.264], [4.373, 8.831, 10.107], [4.372, 2.923, 6.273], [5.309, 5.519, 8.477], [1.605, 1.166, 14.732], [3.014, 7.276, 16.468], [9.398, 1.578, 19.444], [6.167, 0.228, 15.823], [2.618, 3.421, 21.872], [4.368, 4.835, 22.358], [3.369, 9.336, 16.551], [5.658, 6.906, 16.962], [4.368, 10.082, 22.371], [6.122, 5.947, 22.077], [5.9, 8.349, 19.802], [9.617, 3.417, 21.876], [0.868, 4.832, 22.358], [2.804, 8.66, 19.796], [5.684, 1.058, 13.97], [2.618, 0.695, 22.075], [9.67, 3.573, 19.718], [4.367, 8.708, 23.843], [8.045, 1.699, 17.833], [7.864, 3.46, 23.83], [9.341, 6.977, 16.961], [4.263, 7.473, 20.41], [9.619, 2.166, 23.459], [2.617, 8.669, 21.888], [4.365, 3.463, 23.828], [0.869, 10.08, 22.371], [4.755, 8.534, 18.039], [5.855, 6.187, 15.02], [7.936, 10.374, 14.869], [2.565, 3.903, 19.531], [8.644, 3.626, 17.946], [7.87, 4.833, 22.361], [0.868, 6.267, 23.888], [6.381, 6.626, 18.924], [4.369, 1.024, 23.888], [6.115, 3.422, 21.874], [6.116, 8.67, 21.888], [5.089, 8.989, 15.467], [4.42, 4.561, 20.172], [0.869, 1.023, 23.889], [0.871, 3.461, 23.828], [8.103, 8.772, 12.573], [2.618, 7.414, 23.467], [3.095, 2.041, 19.108], [7.874, 6.266, 23.891], [9.618, 0.69, 22.08], [6.12, 0.695, 22.077], [7.434, 7.708, 16.598], [7.125, 2.188, 15.953], [7.804, 9.363, 20.116], [0.835, 4.66, 20.299], [9.62, 5.945, 22.073], [9.616, 8.666, 21.886], [4.368, 6.268, 23.887], [6.192, 4.508, 19.217], [7.867, 10.08, 22.373], [6.119, 2.171, 23.458], [1.758, 7.334, 18.786], [4.723, 0.996, 18.674], [7.922, 4.571, 20.258], [0.108, 7.383, 12.337], [2.619, 2.171, 23.457], [9.312, 6.887, 18.955], [2.617, 5.947, 22.072], [6.122, 2.461, 18.852], [2.646, 10.052, 18.291], [9.6, 8.686, 19.623], [7.869, 1.021, 23.893], [9.62, 7.413, 23.467], [0.868, 8.708, 23.843], [6.12, 7.416, 23.468], [4.549, 10.1, 20.18], [7.864, 8.707, 23.844], [5.183, 7.497, 12.662], [7.809, 1.676, 13.575], [9.742, 1.217, 16.816], [10.02, 7.737, 14.956], [0.333, 0.568, 13.879], [0.687, 5.862, 16.868], [0.599, 1.071, 11.542], [5.939, 4.867, 17.218], [10.4, 3.755, 16.383], [9.149, 3.237, 14.238], [3.438, 6.626, 13.101], [0.844, 9.761, 20.165], [6.676, 0.161, 17.792], [9.917, 9.917, 15.508], [8.806, 5.304, 16.07], [0.795, 3.108, 18.373], [2.931, 5.081, 17.972], [0.858, 0.924, 18.325], [7.081, 4.366, 15.346], [9.929, 9.084, 17.617], [1.713, 10.349, 15.823], [6.811, 7.823, 13.978]]}, "structure_after_r2SCAN": {"cell_angstrom": [10.5, 10.5, 29.0], "elements": "O Si O O O O Si O O O Si O O O Si O O Si O Si O Si O O O Si O Si Si O Si Si O O O O Si O O O O O Si O O O O O Si Si Si Si O O O O O O O O Si O O Si Si Si O O Si O Si O O Hf O Hf Hf Hf Hf O Hf O Hf Hf O O Hf O Hf O Hf O Hf O O Hf O O O Hf O Hf O O O O O O O O O O Hf O O O O O O O O O O O Hf Hf Hf O Hf O O Hf O O O O Hf O Hf O Hf O O O Tm O O O O Tm O Tm O Po O O Tm O O O Tm Tm O O Po", "tags": "010100001001101001000101011101000010001111011110110101011011111010010011112211221221121212112222111112212221122121222111122212211112121112222121111111111111111111111", "positions_angstrom": [[2.121, 7.28, 5.107], [5.992, 8.564, 9.792], [10.264, 1.556, 7.842], [8.858, 0.749, 11.7], [2.691, 8.242, 7.597], [8.355, 8.876, 6.662], [4.831, 10.38, 5.991], [0.05, 10.174, 5.882], [4.53, 0.838, 16.643], [6.27, 8.581, 8.23], [0.687, 0.964, 6.619], [2.064, 9.912, 11.342], [1.161, 2.258, 9.85], [10.127, 7.461, 5.478], [10.407, 7.581, 10.712], [0.096, 8.623, 7.894], [5.405, 4.219, 6.257], [6.095, 5.552, 9.9], [1.073, 3.748, 7.447], [0.381, 2.865, 8.602], [3.674, 9.359, 5.413], [9.03, 4.812, 10.249], [3.021, 3.514, 5.584], [6.403, 7.084, 10.311], [0.8, 4.905, 5.123], [2.325, 6.502, 17.345], [0.879, 2.919, 12.622], [4.504, 1.181, 13.016], [0.868, 6.426, 5.691], [7.47, 4.724, 9.858], [1.425, 3.586, 5.872], [3.498, 0.993, 8.214], [4.831, 1.484, 5.517], [4.603, 10.494, 7.583], [7.015, 9.693, 10.402], [6.742, 6.724, 6.5], [9.913, 8.779, 6.432], [4.023, 2.496, 7.816], [3.558, 0.783, 9.785], [4.155, 4.7, 13.421], [8.34, 6.387, 13.593], [0.267, 5.31, 13.808], [6.857, 8.356, 6.744], [5.246, 4.846, 11.092], [3.176, 1.144, 13.92], [9.748, 3.89, 9.172], [6.627, 3.686, 13.252], [1.055, 6.288, 7.31], [5.245, 3.943, 12.429], [10.245, 3.919, 13.049], [1.317, 7.613, 8.2], [9.965, 6.741, 13.658], [0.813, 2.128, 5.469], [9.447, 6.382, 10.202], [2.126, 0.716, 7.361], [4.536, 10.397, 12.073], [4.57, 2.514, 12.109], [6.137, 9.443, 5.748], [9.712, 9.057, 10.501], [1.272, 7.441, 9.82], [3.562, 10.026, 10.816], [9.281, 4.277, 11.774], [1.585, 2.534, 15.576], [5.452, 5.758, 6.87], [8.41, 9.748, 11.214], [3.242, 7.932, 6.079], [4.287, 6.706, 6.264], [4.424, 8.812, 10.141], [4.372, 2.923, 6.273], [5.309, 5.519, 8.477], [1.779, 1.204, 14.731], [3.257, 7.311, 16.196], [9.659, 1.71, 19.414], [6.345, 0.378, 15.804], [2.875, 3.574, 21.826], [4.625, 4.988, 22.312], [3.576, 9.467, 16.553], [5.832, 6.963, 17.063], [4.624, 10.235, 22.326], [6.379, 6.1, 22.032], [6.136, 8.498, 19.803], [9.874, 3.57, 21.83], [1.124, 4.985, 22.312], [3.053, 8.819, 19.75], [5.856, 1.102, 13.904], [2.874, 0.848, 22.03], [9.92, 3.722, 19.687], [4.624, 8.861, 23.798], [8.265, 1.768, 17.888], [8.121, 3.612, 23.785], [9.536, 7.031, 16.952], [4.491, 7.622, 20.382], [9.876, 2.319, 23.414], [2.874, 8.822, 21.842], [4.621, 3.616, 23.783], [1.126, 10.233, 22.326], [4.895, 8.587, 18.005], [5.67, 6.253, 15.055], [8.068, 10.358, 14.789], [2.814, 4.09, 19.493], [8.834, 3.687, 17.919], [8.127, 4.986, 22.316], [1.124, 6.42, 23.843], [6.602, 6.744, 18.942], [4.625, 1.177, 23.843], [6.372, 3.575, 21.828], [6.372, 8.823, 21.843], [5.242, 9.11, 15.394], [4.666, 4.713, 20.12], [1.125, 1.176, 23.844], [1.128, 3.614, 23.783], [8.189, 8.834, 12.516], [2.875, 7.567, 23.422], [3.32, 2.236, 19.05], [8.13, 6.419, 23.846], [9.874, 0.842, 22.035], [6.377, 0.848, 22.032], [7.571, 7.667, 16.479], [7.301, 2.25, 15.918], [8.065, 9.467, 20.042], [1.086, 4.838, 20.239], [9.876, 6.098, 22.028], [9.873, 8.819, 21.841], [4.625, 6.421, 23.842], [6.458, 4.579, 19.233], [8.123, 10.233, 22.328], [6.375, 2.324, 23.413], [2.066, 7.629, 18.486], [4.899, 1.134, 18.626], [8.19, 4.711, 20.216], [0.144, 7.382, 12.318], [2.876, 2.324, 23.412], [9.578, 6.946, 18.933], [2.874, 6.1, 22.027], [6.353, 2.553, 18.843], [2.963, 10.278, 18.288], [9.852, 8.764, 19.592], [8.125, 1.174, 23.848], [9.876, 7.566, 23.422], [1.125, 8.861, 23.798], [6.377, 7.569, 23.423], [4.796, 10.228, 20.127], [8.12, 8.86, 23.799], [5.464, 7.502, 12.77], [7.94, 1.754, 13.473], [9.914, 1.297, 16.794], [10.119, 7.796, 14.916], [0.514, 0.609, 13.877], [0.905, 5.971, 16.771], [0.698, 1.082, 11.518], [6.198, 4.945, 17.227], [10.565, 3.815, 16.336], [9.256, 3.288, 14.236], [4.063, 6.655, 13.89], [1.092, 9.865, 20.077], [6.843, 0.239, 17.764], [10.073, 9.995, 15.51], [8.986, 5.362, 16.054], [1.016, 3.279, 18.31], [3.199, 5.284, 17.913], [1.128, 1.11, 18.239], [7.269, 4.394, 15.336], [10.038, 9.107, 17.548], [1.863, 10.415, 15.866], [7.097, 8.04, 14.009]]}, "notes_on_the_results": {"known_limit": "Where our DFT code holds a lanthanide's 4f shell in the core, it uses pslibrary's PAW files with an added f projector. That projector was set by agreement with VASP, so a repeat in VASP isn't wholly independent. "}, "run_times": ["melt and quench of 2 cells with the learned potential PET-MAD, 64 runs (165 atoms): 2,279 to 7,648 s each on 4 vCPUs (AMD EPYC, Intel Xeon).", "r²SCAN relaxation in our DFT code, 127 runs (165 atoms): 363 to 1,879 s each on 16 vCPUs (AMD EPYC, Intel Xeon).", "HSE06 single point in our DFT code, 4 runs (165 atoms): 775 to 1,304 s each on 16 vCPUs (AMD EPYC, Intel Xeon)."]}